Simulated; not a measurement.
{"property": "hyperfine couplings of a paramagnetic defect, as ESR and ENDOR would see them", "host": "germanium", "formula": "Ge", "defect": "Ag on a site of Ge", "symbol": "Ag_Ge", "charge": 0, "spin_S": "1/2", "method": "Every coupling is calculated by DFT, and not measured, in the plane-wave PAW program VASP 6.6.1 (a patched build), with the tensors as in Szász, Hornos, Marsman and Gali (Phys. Rev. B 88, 075202). Each is under its method's name: the screened hybrid HSE06; DD-PBE0, an unscreened hybrid with a share of 1/ε∞ = 0.065 of exact exchange (with ε∞ from HSE06 in our DFT code); the meta-GGA r²SCAN; or the GGA PBEsol. With less exact exchange a trapped carrier tends to spread further. The cell has 216 sites, on the measured lattice (at 298 K, doi:10.1107/S0021889875010965), with one mean-value k-point, a cutoff of 400 eV and the PAW files Ag_sv_GW and Ge_GW. The starting structure and the spin came from an earlier search over sites, shapes and spins, in r²SCAN and HSE06 in our DFT code. HSE06 relaxed it at that spin, aiming at forces under 0.05 eV/Å. Each method was then made self-consistent at that one structure and spin, from HSE06's orbitals. To show the one k-point's error, which is probably smaller in the hybrids, PBEsol was also run on a 2×2×2 Monkhorst–Pack mesh. The contact term includes VASP's perturbative term for the core's polarisation at Ag, which VASP finds with a GGA's potential in every method. It leaves out the frozen core's polarisation at Ge. No quadrupole coupling is given for Ge, as the field gradient there depends too much on the PAW file or on spin–orbit coupling. The calculation is scalar-relativistic, with no spin–orbit coupling, and so has no g shift and no orbital term. It has no vibrations either. Nuclear spins, moments and abundances are from EasySpin's table, after Stone (IAEA INDC(NDS)-0658 and 0650).", "lab_check": "For transition-metal guests' own nuclei, the method missed its check against 28 measured couplings: HSE06's median error in a coupling's size was 39%, with 8 within 30%. DD-PBE0's was 39%, r²SCAN's 51% and PBEsol's 48%. Even the 16 d³ and d⁵ ions of V to Fe, which have little orbital moment, were all too small in size in HSE06, by 30 to 57%. The 5 d⁷ and d⁸ ions of Co, Ni and Cu, whose orbital term is left out, were all too large, by 15 to 216%. For nuclei other than transition-metal guests' own, the method passed its check against 73 measured couplings of 45 centres: HSE06's median error in a coupling's size was 7%, with 65 within 30%. DD-PBE0's was 7%, r²SCAN's 10% and PBEsol's 19%. HSE06's median error in 16 measured quadrupole couplings' sizes was 8%, and 58 of 71 centres had the point group of their source's model. Signs weren't checked, and many of the measured values were read from abstracts or from others' tables. Another 8 measured centres have no finished calculation.", "known_error": "In tests in HSE06 on a few centres, the largest coupling of the atom with the most spin changed by up to 7% in a cell twice as large (5 centres, in SiC, AlN, Si₃N₄ and HfO₂), by up to 3% with a higher cutoff and finer grids (9 centres), and by under 1% when relaxed further (10). In the first two of those tests, weaker couplings changed by up to 11% and 6%. All of those were at the Γ point. For five more centres in smaller cells of InGaZnO₄, In₂O₃ and ZnO, three of them at a mean-value point, the higher cutoff and finer grids changed none by over 4%. In narrower gaps the spin reaches further, and the errors are larger: for Se⁺ in Si, in PBEsol, 512 sites on a mesh changed the nearest Si's coupling by about 20%, and a weaker one by over a factor of two. Each PAW file was tested on a few small radicals or free ions, against all-electron X2C in PySCF in the same functional, with the coupling's operator by our own code. Each isotope below has VASP's error in a for the worst test with s-like spin, and for the worst with pure p or d spin, whose a comes from polarisation alone, where there was such a test. Those errors are percentages of the all-electron HSE06 value, and a positive one lies on the side away from zero. With p or d spin, much of r²SCAN's and PBEsol's difference from HSE06 in a is this error in the core's treatment, so b and the atoms' spins compare the functionals more fairly. The field gradients weren't tested in that way. Quadrupole couplings of B, Zn, Ga, Ge and In may be somewhat off. Searching 47 defects again, with three times the random moves, found a state that was over 0.1 eV lower at 5 of their 154 stable charges (3%), all in oxides.", "definitions": "Couplings are for H = S·A·I, with the state's whole spin S, and include the sign of the isotope's magnetic moment. The isotropic part a is the contact term. The axial part b is half of the dipolar principal value of largest size, so an axial tensor has a + 2b along its axis and a − b across it. At g = 2, 28.0 MHz splits a line by 1 mT. Vzz is the electric field gradient's principal value of largest size, and η is |Vxx − Vyy|/|Vzz|. In the methods other than HSE06, b and Vzz are from the principal values whose axes lie nearest to HSE06's. An atom's spin is the net spin, in electrons, of all the space that is nearer to it than to any other atom, so a vacancy's is shared among its neighbours. The parts by angular momentum are those within its PAW sphere, which misses much of a diffuse orbital and can take in some of a neighbour's. Places are in Å from the defect's middle. They and the axes are in the Cartesian frame of the primitive cell below. A small v is a vacancy.", "notes": ["Another state, with S = 3/2, was relaxed too, and in HSE06 lies 0.07 eV above this one, which is too close to tell which is the ground state.", "In PBEsol on the mesh a level is partly filled, or a filled one lies above an empty one, so there the state isn't a gapped ground state at this spin.", "In PBEsol the largest coupling of the atom with the most spin differs between the one k-point and the mesh by 57% of the larger, so the other methods' values may be rough too."], "structure_in_HSE06": {"in_words": "One Ag lies on a 4-fold site of Ge, with 4 Ge at 2.44 to 2.51 Å.", "atoms_as_element_x_y_z_spin": ["Ag 0.00 0.00 0.00 0.13", "Ge -1.41 -1.42 1.40 0.01", "Ge 1.53 -1.37 -1.42 0.19", "Ge -1.37 1.53 -1.42 0.19", "Ge 1.51 1.50 1.34 -0.02"]}, "spin_on_all_atoms_by_element": {"HSE06": {"Ag": 0.13, "Ge": 0.87}, "DD-PBE0": {"Ag": 0.11, "Ge": 0.89}, "r²SCAN": {"Ag": 0.12, "Ge": 0.88}, "PBEsol": {"Ag": 0.1, "Ge": 0.9}, "PBEsol on the mesh": {"Ag": 0.09, "Ge": 0.91}}, "isotopes": {"¹⁰⁷Ag": {"I": "1/2", "γ/2π_MHz/T": -1.731, "natural_abundance_percent": 51.839, "tests_on_radicals": {"with pure d spin": {"all_electron_a_in_HSE06_MHz": 108, "VASP's_error_percent": {"HSE06": 2}}, "with s-like spin": {"all_electron_a_in_HSE06_MHz": -1759, "VASP's_error_percent": {"HSE06": 1, "r²SCAN": 1, "PBEsol": 0}}, "VASP's_error_in_b_in_HSE06_percent": 1}}, "⁷³Ge": {"I": "9/2", "γ/2π_MHz/T": -1.49, "Q_barn": -0.19, "natural_abundance_percent": 7.73, "tests_on_radicals": {"with s-like spin": {"all_electron_a_in_HSE06_MHz": -209, "VASP's_error_percent": {"HSE06": 1, "r²SCAN": -2, "PBEsol": 1}}, "with pure p spin": {"all_electron_a_in_HSE06_MHz": -60.2, "VASP's_error_percent": {"HSE06": -3, "r²SCAN": -14, "PBEsol": 0}}, "VASP's_error_in_b_in_HSE06_percent": 1}}}, "about_the_shells": "No symmetry was imposed on the runs. The approximate point group has those of the crystal's operations that keep the nearby atoms within 0.07 Å (0.2 Å in a flexible network, if its bonds match), and the main spins and their couplings within 15%, in HSE06 or on a mesh if one was run. Spins and tensors are averaged over it, since the supercell and its k-point often have less symmetry than the defect. Where they split like nuclei by more than that, the group found is too low. A shell is the nuclei of one element that lie about as far from the defect's middle and whose principal values match within about 5% of the largest, by symmetry or by chance. Its values are their mean, and its place, neighbours and axis are those of one of them. Only the defect's own atoms, those with the most spin and the most strongly coupled are given, and none that lies nearly as close to the defect's image in the next cell. The values are for one frozen structure, whose spin can be gathered on fewer atoms than ESR finds. A real centre that hops or tunnels between like distortions shows their average, and one on another of the host's sites may differ.", "approximate_point_group": "Cs", "shells": [{"nucleus": "¹⁰⁷Ag", "count": 1, "role": "the defect's own", "caution": "Some of these results are doubtful; see the notes after them.", "place_Å": "0.00 0.00 0.00", "from_the_nearest_atom_with_the_most_spin_Å": 2.5, "neighbours": "4 Ge at 2.44 to 2.51 Å", "spin_on_each_atom": {"HSE06": 0.131, "DD-PBE0": 0.112, "r²SCAN": 0.122, "PBEsol": 0.099, "PBEsol on the mesh": 0.094}, "spin_in_its_sphere_in_HSE06": {"s": -0.001, "p": 0.021, "d": 0.028}, "isotropic_a_MHz": {"HSE06": 13.9, "DD-PBE0": 7.54, "r²SCAN": 14.3, "PBEsol on the mesh": 2.43}, "core's_part_of_a_in_HSE06_MHz": 1.74, "axial_b_MHz": {"HSE06": -13.1, "DD-PBE0": -10.3, "r²SCAN": -11.7, "PBEsol": -8.88, "PBEsol on the mesh": 0.14}, "principal_values_in_HSE06_MHz": [37.3, 16.6, -12.3], "axis_of_b_in_HSE06": "0.71 -0.71 0.00", "notes_on_the_results": {"caution": ["Between the one k-point and the mesh, PBEsol differs by over a third in this shell's largest hyperfine coupling, so every method is rough there."]}}, {"nucleus": "⁷³Ge", "count": 2, "role": "the one with the most spin in HSE06", "caution": "Some of these results are doubtful; see the notes after them.", "place_Å": "-1.37 1.53 -1.42", "neighbours": "3 Ge at 2.42 to 2.47 Å and 1 Ag at 2.50 Å", "spin_on_each_atom": {"HSE06": 0.188, "DD-PBE0": 0.141, "r²SCAN": 0.164, "PBEsol": 0.117, "PBEsol on the mesh": 0.059}, "spin_in_its_sphere_in_HSE06": {"s": 0.015, "p": 0.101, "d": 0.001}, "isotropic_a_MHz": {"HSE06": -43.9, "DD-PBE0": -32.9, "r²SCAN": -38.1, "PBEsol": -29.3, "PBEsol on the mesh": -12.4}, "axial_b_MHz": {"HSE06": -10.6, "DD-PBE0": -7.84, "r²SCAN": -9.32, "PBEsol": -6.43}, "principal_values_in_HSE06_MHz": [-65.1, -33.5, -33.1], "axis_of_b_in_HSE06": "0.63 -0.59 0.51", "notes_on_the_results": {"caution": ["Between the one k-point and the mesh, PBEsol differs by over a third in this shell's largest hyperfine coupling, so every method is rough there."]}}, {"nucleus": "⁷³Ge", "count": 2, "caution": "Some of these results are doubtful; see the notes after them.", "place_Å": "-4.24 4.28 -1.43", "from_the_nearest_atom_with_the_most_spin_Å": 3.97, "neighbours": "4 Ge at 2.45 Å", "spin_on_each_atom": {"HSE06": 0.034, "DD-PBE0": 0.032, "r²SCAN": 0.033, "PBEsol": 0.03, "PBEsol on the mesh": 0.011}, "spin_in_its_sphere_in_HSE06": {"s": 0.002, "p": 0.02, "d": 0.001}, "isotropic_a_MHz": {"HSE06": -6.14, "DD-PBE0": -5.51, "r²SCAN": -7.4, "PBEsol": -5.85, "PBEsol on the mesh": -1.85}, "axial_b_MHz": {"HSE06": -2.23, "DD-PBE0": -2.04, "r²SCAN": -2.18, "PBEsol": -1.89, "PBEsol on the mesh": -0.59}, "principal_values_in_HSE06_MHz": [-10.6, -4.03, -3.79], "axis_of_b_in_HSE06": "0.65 -0.63 0.43", "notes_on_the_results": {"caution": ["Between the one k-point and the mesh, PBEsol differs by over a third in this shell's largest hyperfine coupling, so every method is rough there."]}}, {"nucleus": "⁷³Ge", "count": 1, "caution": "Some of these results are doubtful; see the notes after them.", "place_Å": "1.51 1.50 1.34", "from_the_nearest_atom_with_the_most_spin_Å": 3.98, "neighbours": "3 Ge at 2.41 to 2.46 Å and 1 Ag at 2.51 Å", "spin_on_each_atom": {"HSE06": -0.025, "DD-PBE0": 0.003, "r²SCAN": -0.009, "PBEsol": 0.009, "PBEsol on the mesh": 0.028}, "spin_in_its_sphere_in_HSE06": {"s": -0.002, "p": -0.017, "d": 0.002}, "isotropic_a_MHz": {"HSE06": 5.96, "DD-PBE0": 1.58, "r²SCAN": 2.07, "PBEsol": 0.9, "PBEsol on the mesh": -3.33}, "axial_b_MHz": {"HSE06": 1.95, "DD-PBE0": 0.43, "r²SCAN": 1.0, "PBEsol": 0.14, "PBEsol on the mesh": -1.12}, "principal_values_in_HSE06_MHz": [9.86, 4.3, 3.72], "axis_of_b_in_HSE06": "0.57 0.57 0.59", "notes_on_the_results": {"caution": ["Between the one k-point and the mesh, PBEsol differs by over a third in this shell's largest hyperfine coupling, so every method is rough there."]}}, {"nucleus": "⁷³Ge", "count": 2, "caution": "Some of these results are doubtful; see the notes after them.", "place_Å": "-2.83 2.87 -0.01", "from_the_nearest_atom_with_the_most_spin_Å": 2.43, "neighbours": "4 Ge at 2.43 to 2.46 Å", "spin_on_each_atom": {"HSE06": 0.038, "DD-PBE0": 0.036, "r²SCAN": 0.035, "PBEsol": 0.035, "PBEsol on the mesh": 0.012}, "spin_in_its_sphere_in_HSE06": {"s": 0.002, "p": 0.018, "d": 0.003}, "isotropic_a_MHz": {"HSE06": -4.17, "DD-PBE0": -4.54, "r²SCAN": -6.47, "PBEsol": -5.18, "PBEsol on the mesh": -1.27}, "axial_b_MHz": {"HSE06": -2.3, "DD-PBE0": -2.1, "r²SCAN": -2.18, "PBEsol": -1.95, "PBEsol on the mesh": -0.53}, "principal_values_in_HSE06_MHz": [-8.76, -2.14, -1.61], "axis_of_b_in_HSE06": "0.67 -0.66 -0.34", "notes_on_the_results": {"caution": ["Between the one k-point and the mesh, PBEsol differs by over a third in this shell's largest hyperfine coupling, so every method is rough there."]}}, {"nucleus": "⁷³Ge", "count": 2, "caution": "Some of these results are doubtful; see the notes after them.", "place_Å": "-1.39 4.29 -4.27", "from_the_nearest_atom_with_the_most_spin_Å": 3.97, "neighbours": "4 Ge at 2.44 to 2.45 Å", "spin_on_each_atom": {"HSE06": 0.021, "DD-PBE0": 0.017, "r²SCAN": 0.019, "PBEsol": 0.016, "PBEsol on the mesh": 0.013}, "spin_in_its_sphere_in_HSE06": {"s": 0.002, "p": 0.011}, "isotropic_a_MHz": {"HSE06": -5.14, "DD-PBE0": -3.95, "r²SCAN": -5.34, "PBEsol": -3.78, "PBEsol on the mesh": -2.08}, "axial_b_MHz": {"HSE06": -1.3, "DD-PBE0": -1.08, "r²SCAN": -1.24, "PBEsol": -0.96, "PBEsol on the mesh": -0.73}, "principal_values_in_HSE06_MHz": [-7.73, -3.88, -3.8], "axis_of_b_in_HSE06": "0.64 -0.57 0.51", "notes_on_the_results": {"caution": ["Between the one k-point and the mesh, PBEsol differs by over a third in this shell's largest hyperfine coupling, so every method is rough there."]}}, {"nucleus": "⁷³Ge", "count": 2, "caution": "Some of these results are doubtful; see the notes after them.", "place_Å": "-4.21 1.44 -4.23", "from_the_nearest_atom_with_the_most_spin_Å": 4.0, "neighbours": "4 Ge at 2.45 to 2.48 Å", "spin_on_each_atom": {"HSE06": 0.02, "DD-PBE0": 0.018, "r²SCAN": 0.019, "PBEsol": 0.016, "PBEsol on the mesh": 0.008}, "spin_in_its_sphere_in_HSE06": {"s": 0.002, "p": 0.011}, "isotropic_a_MHz": {"HSE06": -4.35, "DD-PBE0": -3.55, "r²SCAN": -4.59, "PBEsol": -3.47, "PBEsol on the mesh": -1.92}, "axial_b_MHz": {"HSE06": -1.29, "DD-PBE0": -1.14, "r²SCAN": -1.25, "PBEsol": -1.03, "PBEsol on the mesh": -0.4}, "principal_values_in_HSE06_MHz": [-6.93, -3.14, -2.98], "axis_of_b_in_HSE06": "0.66 -0.56 0.50", "notes_on_the_results": {"caution": ["Between the one k-point and the mesh, PBEsol differs by over a third in this shell's largest hyperfine coupling, so every method is rough there."]}}, {"nucleus": "⁷³Ge", "count": 2, "place_Å": "-0.04 -2.83 2.83", "from_the_nearest_atom_with_the_most_spin_Å": 4.76, "neighbours": "4 Ge at 2.43 to 2.46 Å", "spin_on_each_atom": {"HSE06": 0.015, "DD-PBE0": 0.013, "r²SCAN": 0.015, "PBEsol": 0.012, "PBEsol on the mesh": 0.018}, "spin_in_its_sphere_in_HSE06": {"s": 0.001, "p": 0.009}, "isotropic_a_MHz": {"HSE06": -4.58, "DD-PBE0": -3.48, "r²SCAN": -4.83, "PBEsol": -3.43, "PBEsol on the mesh": -2.11}, "axial_b_MHz": {"HSE06": -0.96, "DD-PBE0": -0.83, "r²SCAN": -0.95, "PBEsol": -0.78, "PBEsol on the mesh": -0.85}, "principal_values_in_HSE06_MHz": [-6.5, -3.68, -3.57], "axis_of_b_in_HSE06": "0.70 -0.57 0.44"}], "agreement_between_methods": {"about": "Each is against HSE06. The overlap is 1 − Σ|s − s′|/Σ(|s| + |s′|) over all atoms, and is 1 where their spins are the same. The counts and the mean are over the shells above that have a principal value of 5 MHz or more in HSE06, and the mean is of the changes' sizes, in the principal value whose axis lies nearest to that of HSE06's largest.", "DD-PBE0": {"overlap_of_the_atoms'_spins": 0.86, "shells_with_the_same_sign_of_a": "8 of 8", "same_strongest_shell": true, "mean_change_in_the_largest_principal_value_percent": 26}, "r²SCAN": {"overlap_of_the_atoms'_spins": 0.92, "shells_with_the_same_sign_of_a": "8 of 8", "same_strongest_shell": true, "mean_change_in_the_largest_principal_value_percent": 15}, "PBEsol": {"overlap_of_the_atoms'_spins": 0.79, "shells_with_the_same_sign_of_a": "8 of 8", "same_strongest_shell": true, "mean_change_in_the_largest_principal_value_percent": 33}}, "host_crystal": {"space_group": "Fd-3m", "primitive_cell_Å": ["0.0000 2.8289 -2.8289", "-2.8285 -2.8288 0.0000", "0.0000 2.8289 2.8289"], "supercell_matrix": [[3, 6, 3], [3, 0, 3], [3, 0, -3]], "nearest_image_Å": 17}, "run_times": ["a rough start in PBEsol or PBEsol+U, an HSE06 relaxation, and the couplings in HSE06 and then in the three other methods, and in PBEsol on a mesh, in VASP (216 atoms): 53,819 s on 32 vCPUs (AMD EPYC).", "a rough start in PBEsol or PBEsol+U and an HSE06 relaxation of the other state, in VASP (216 atoms): 13,154 s on 32 vCPUs (AMD EPYC)."]}